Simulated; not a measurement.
{"formula": "BaIr2GeB", "space_group": "I4mm", "property": "plasma frequency and Fermi velocity", "method": {"name": "r²SCAN", "program": "The DFT code and BoltzTraP2 26.3.1", "known_error": "In our tests on 28 metals, its plasma frequencies missed the measured ones by 13% in the median and were mostly too high, most of all in the magnets Fe and FeSn, at 1.7 and 2.6 times the measured."}, "notes": ["BoltzTraP2 interpolated the bands from 187 irreducible k-points. The sums over the Fermi surface are at 300 K, without spin–orbit coupling. The plasma frequency is Drude's, unscreened. All electrons are taken to have one mean free path λ, which isn't calculated. Correlations that make electrons heavier are left out."], "structure": {"cell": {"a": 4.029, "c": 12.04}, "sites": [["Ba", "2a", 0, 0, 0], ["Ir", "4b", 0, 0.5, 0.2328], ["Ge", "2a", 0, 0, 0.3495], ["B", "2a", 0, 0, 0.6789]], "relaxed_in": "r²SCAN", "starting_structure": "a calculated one from the Open Quantum Materials Database"}, "values": {"plasma_frequency_eV": 2.91, "rms_fermi_velocity_1e5_m_per_s": 3.38, "resistivity_times_mean_free_path_1e-16_ohm_m2": 21.3, "lowest_plasma_frequency_eV": 2.41, "highest_plasma_frequency_eV": 3.71, "resistivity_times_mean_free_path_along_best_axis_1e-16_ohm_m2": 13.7, "resistivity_times_mean_free_path_along_worst_axis_1e-16_ohm_m2": 29.3}, "ground_state": {"method": "r²SCAN", "program": "dft", "energy_above_hull_meV_per_atom": 23, "magnetic_order": "none"}, "notes_on_the_results": {"notes": ["The plasma frequency is 2.41 eV in the ab plane and 3.71 along c, with a root mean square of 2.91. On their own k-mesh, these sums have 0.56 states per eV and atom at the Fermi level.", "The resistivity times λ is 29.3 × 10⁻¹⁶ Ω m² in the ab plane and 13.7 along c, with a harmonic mean of 21.3."]}, "run_times": {"this_property": ["r²SCAN single point with band energies, 3 runs (5 atoms, 512 k-points): from 19 s (bands at 87 k-points) to 45 s (bands at 320 k-points) on 4 vCPUs (Intel Xeon), summing to 92 s.", "BoltzTraP2, band interpolation and Boltzmann transport, 2 runs (5 atoms, 4 bands): 3 s (87 irreducible k-points) and 3 s (187 irreducible k-points) on 4 vCPUs (Intel Xeon).", "Together these used 6.5 vCPU-minutes."]}}